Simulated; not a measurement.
{"formula": "Ta2CoIrSn2", "space_group": "Pm", "property": "Bader charges", "method": {"name": "r²SCAN, with Bader's analysis of the density", "program": "our DFT code", "known_error": "In our tests on over 100 crystals, our DFT code's and VASP's mean charges of an element differed by 0.01 e in the median, and by about 0.3 e at most, in perchlorates, where our DFT code's match a calculation with all the electrons."}, "notes": ["Sites are numbered by element in the order of the structure's list, and are given only where an element's atoms differ by 0.05 e or more.", "A Bader charge is not an oxidation state: in a salt it's usually smaller, and in an alloy it also counts how the atoms share the space.", "Our own script averages the atoms' charges, and gives any maximum of the density on a bond between two like atoms of a non-metal or metalloid to those atoms.", "The values leave out spin–orbit coupling.", "The remaining notes are on the crystal's structure and ground state.", "r²SCAN puts the magnetic metals Cr, Fe and Co too low in energy beside many of their compounds, so one that has been made can seem unstable, most of all where that element is among its competing phases.", "In an intermetallic compound, boride, carbide or silicide of a transition metal, the gap in r²SCAN can be too wide as well as too narrow.", "With spin–orbit coupling a gap in r²SCAN is usually too narrow, so it needn't be nearer the real one than the gap without."], "caution": "The crystal's structure or ground state is in some doubt; see the notes after the results.", "structure": {"cell": {"a": 7.437, "b": 4.284, "c": 14.217, "beta": 99.85}, "sites": [["Ta", "1a", 0, 0, 0], ["Ta", "1a", 0.243, 0, 0.7491], ["Ta", "1a", 0.4911, 0, 0.49], ["Ta", "1a", 0.7519, 0, 0.2496], ["Ta", "1b", 0.2416, 0.5, 0.2491], ["Ta", "1b", 0.4888, 0.5, 0.9974], ["Ta", "1b", 0.7439, 0.5, 0.7468], ["Ta", "1b", 0.9935, 0.5, 0.4897], ["Co", "1a", 0.0589, 0, 0.187], ["Co", "1a", 0.3045, 0, 0.9361], ["Co", "1a", 0.8079, 0, 0.4301], ["Co", "1b", 0.3045, 0.5, 0.4297], ["Ir", "1a", 0.5546, 0, 0.6819], ["Ir", "1b", 0.0558, 0.5, 0.6827], ["Ir", "1b", 0.558, 0.5, 0.1858], ["Ir", "1b", 0.8077, 0.5, 0.9363], ["Sn", "1a", 0.1207, 0, 0.3709], ["Sn", "1a", 0.3593, 0, 0.1206], ["Sn", "1a", 0.6079, 0, 0.8742], ["Sn", "1a", 0.8655, 0, 0.6114], ["Sn", "1b", 0.1293, 0.5, 0.8755], ["Sn", "1b", 0.3648, 0.5, 0.6117], ["Sn", "1b", 0.6214, 0.5, 0.3764], ["Sn", "1b", 0.8821, 0.5, 0.1273]], "relaxed_in": "r²SCAN", "starting_structure": "a calculated one from the Open Quantum Materials Database"}, "values": {"mean_charges_e": {"Ta": 1.34, "Co": -1.08, "Ir": -1.89, "Sn": 0.15}, "charges_of_unlike_sites_e": {"Ta1": 1.34, "Ta2": 1.43, "Ta3": 1.23, "Ta4": 1.36, "Ta5": 1.27, "Ta6": 1.34, "Ta7": 1.53, "Ta8": 1.24, "Sn1": -0.12, "Sn2": 0.15, "Sn3": 0.27, "Sn4": 0.29, "Sn5": 0.13, "Sn6": 0.3, "Sn7": 0.01, "Sn8": 0.14}, "mean_basin_volumes_Å3": {"Ta": 15.7, "Co": 15.9, "Ir": 24.0, "Sn": 20.1}}, "ground_state": {"method": "r²SCAN", "program": "our DFT code", "energy_above_hull_meV_per_atom": 21, "magnetic_order": "none"}, "notes_on_the_results": {"notes": ["The remaining notes are on the crystal's structure and ground state.", "The ground state's band edges weren't searched for again with spin–orbit coupling, so its gap with that may be too wide."]}, "run_times": {"this_property": ["Our DFT code, r²SCAN single point with Bader charges (24 atoms, 100 k-points): 69 s on 16 vCPUs (AMD EPYC)."]}}